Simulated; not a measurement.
{"formula": "MgZnSe2", "space_group": "P3m1", "property": "point defect", "of": {"defect": "interstitial Mg"}, "method": {"name": "HSE06 supercell at one k-point, with the atoms held where r²SCAN+rVV10 left them after a search in PBEsol, and corrected for its size", "program": "VASP 6.6.1, with our DFT code for the band gap and the permittivities, and pydefect 0.10.1 for the correction"}, "notes": ["Charges from +2 to 0 were calculated, in a supercell of 48 atoms whose images lie 10.6 Å apart. There, at one mean-value k-point, away from Γ, VASP relaxed seven defect structures with PBEsol, and then, with r²SCAN+rVV10, the best at each charge that the defect held. A relaxation stops, often at its first step in the second functional, once it is predicted to gain under 4 meV more in the first or 8 meV in the second, and that gain is counted. One that runs out of steps may have up to 50 meV left. The size correction (after Kumagai and Oba) uses a static permittivity of 8.0 to 8.1 by axis.", "Only its likeliest places were calculated, so a lower one may have been missed. Only the nearest neighbours are listed, so longer bonds may be left out.", "The remaining notes are on the crystal's structure and ground state.", "The gap in r²SCAN+rVV10 is typically 20 to 30% too narrow, by our tests."], "caution": "Some of these results are doubtful; see the notes after them.", "values": {"host_band_gap_eV": 2.77, "stable_charges": [2, 1, 0], "further_charges_may_be_stable": true, "transition_levels": [{"charges": "+2/+1", "above_valence_band_eV": 2.63, "below_conduction_band_eV": 0.14, "kind": "shallow donor"}, {"charges": "+1/0", "above_valence_band_eV": 2.74, "below_conduction_band_eV": 0.04, "kind": "shallow donor"}]}, "structure": {"cell": {"a": 4.086, "c": 6.706}, "sites": [["Mg", "1a", 0, 0, 0], ["Zn", "1b", "1/3", "2/3", 0.4989], ["Se", "1a", 0, 0, 0.6157], ["Se", "1b", "1/3", "2/3", 0.1341]], "relaxed_in": "r²SCAN+rVV10", "starting_structure": "a calculated one from the Open Quantum Materials Database"}, "ground_state": {"method": "r²SCAN+rVV10", "program": "our DFT code", "energy_above_hull_meV_per_atom": 33, "magnetic_order": "none"}, "notes_on_the_results": {"notes": ["VASP then ran HSE06 on three of the defect's structures and on the perfect cell, with the atoms held. Those are the states that were stable in r²SCAN or might become so, and the hybrid hasn't tested any other charge. The valence-band top is the perfect cell's highest level, moved by r²SCAN's step from its k-point to the true top, and the gap of 2.8 eV is HSE06's by our DFT code.", "As the Fermi level rises through the gap, the defect's charge goes from +2 to +1, then 0. (+2/+1) is shallow: no deeper state of its electron was found, and a hydrogen-like model with a calculated band mass of 0.17 free-electron masses binds it by roughly 0.14 eV. (+1/0) is shallow: no deeper state of its electron was found, and a hydrogen-like model with a calculated band mass of 0.17 free-electron masses binds it by roughly 0.035 eV. No negative state was found to be stable in the gap.", "Counting from the valence-band top, the study from r²SCAN+rVV10's energies, in the same gap, has (+2/+1) shallow, about 0.14 eV from the conduction-band bottom by a hydrogen-like model; (+1/0) shallow, about 0.035 eV from the conduction-band bottom by a hydrogen-like model.", "At a charge of +2, it has 6 Se at 2.67 to 2.90 Å and 3 Zn at 2.83 Å.", "No run was made at a negative charge, since the search stops where PBEsol shows no level of the defect's own for more electrons, so such a state isn't ruled out.", "A shallow level's depth isn't the hybrid's own, since the model takes its mass and permittivity from the study in r²SCAN. HSE06 often makes so wide a gap too narrow, by a few tenths of an eV or, in the widest, by over 2 eV, so levels may lie further from one edge or both than is given, and one just inside the true gap may be missed.", "The remaining notes are on the crystal's structure and ground state.", "Another structure of this formula, one from Alexandria in space group Pna2_1, lies 9 meV per atom below the crystal."], "on_the_method": {"known_error": "This sort of defect wasn't checked systematically, but donors' levels deeper than 0.1 eV were 0.3 eV from measured ones on average, and anion vacancies' 0.5 eV."}}, "run_times": {"this_property": ["Our DFT code, r²SCAN single point, 2 runs (4 atoms): 5 s (450 k-points) and 6 s (144 k-points) on 4 vCPUs (AMD EPYC).", "Our DFT code, r²SCAN single point with band energies, 2 runs (4 atoms, 144 k-points): 4 s (bands at 4 k-points) and 6 s (bands at 82 k-points) on 4 vCPUs (AMD EPYC).", "Our DFT code, HSE06 single point (4 atoms, 144 k-points): 14 s on 16 vCPUs (AMD EPYC).", "Our DFT code, r²SCAN single point with band energies (4 atoms, 240 k-points, bands at 4 k-points): 7 s on 4 vCPUs (AMD EPYC).", "Our DFT code, r²SCAN DFPT Γ-point phonons, permittivity and Born charges with their ground state (4 atoms, 196 k-points, further k-points of its own for the field's response): 58 s on 4 vCPUs (AMD EPYC).", "pydefect, finite-size charge corrections, 9 runs: 2 to 3 s each on 4 vCPUs (AMD EPYC), summing to 21 s.", "Its runs, timed or not, include those on the perfect crystal, and the semilocal search for the defect's structures."]}}